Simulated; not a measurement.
{"formula": "C11H15NO5", "space_group": "P-1", "property": "spin–orbit splittings at the band edges", "method": {"name": "r²SCAN with spin–orbit coupling", "program": "dft", "known_error": "In our tests on 11 semiconductors with no atom heavier than tellurium, r²SCAN's split-off energies were typically 5% under the measured ones (in Carrier and Wei, arXiv:cond-mat/0403409), while its gaps are usually too narrow, and its spin splittings have had only one test against measurement (Sakano et al., arXiv:1205.3005)."}, "notes": ["The bands, and so the gap, were made self-consistent with spin–orbit coupling, with no atom moved.", "The crystal has an inversion, which with time reversal keeps every level twofold, so no band's spins are split.", "Coordinates of k are in the reciprocal axes of the conventional cell.", "The remaining notes are on the crystal's structure and ground state.", "In a crystal of molecules, the gap in r²SCAN+rVV10 was typically 35 to 45% narrower than by G₀W₀ in our tests."], "values": {"r²SCAN_gap_without_the_coupling_eV": 2.48, "r²SCAN_gap_with_the_coupling_eV": 2.48, "valence_top_at": "zone-boundary point k = (0, 0, 0.5)", "conduction_bottom_at": "zone-boundary point k = (0, 0, 0.5)", "valence_spin_splitting_meV": 0, "valence_spin_splitting_coefficient_α_eV_Å": 0, "conduction_spin_splitting_meV": 0, "conduction_spin_splitting_coefficient_α_eV_Å": 0}, "structure": {"cell": {"a": 6.116, "b": 7.098, "c": 13.371, "alpha": 77.8, "beta": 77.42, "gamma": 82.24}, "sites": [["C", "2i", 0.0485, 0.1726, 0.0909], ["C", "2i", 0.0455, 0.2784, 0.4088], ["C", "2i", 0.1397, 0.0283, 0.172], ["C", "2i", 0.1626, 0.2064, 0.9922], ["C", "2i", 0.1597, 0.6521, 0.0687], ["C", "2i", 0.1778, 0.674, 0.627], ["C", "2i", 0.2775, 0.4707, 0.6142], ["C", "2i", 0.2672, 0.6704, 0.7968], ["C", "2i", 0.2823, 0.6837, 0.9729], ["C", "2i", 0.3371, 0.8276, 0.5731], ["C", "2i", 0.4675, 0.8837, 0.2317], ["H", "2i", 0.019, 0.2788, 0.4922], ["H", "2i", 0.1194, 0.1351, 0.3952], ["H", "2i", 0.1631, 0.3843, 0.3662], ["H", "2i", 0.169, 0.3636, 0.664], ["H", "2i", 0.2262, 0.5999, 0.1391], ["H", "2i", 0.2602, 0.9696, 0.5879], ["H", "2i", 0.2912, 0.4576, 0.5331], ["H", "2i", 0.3316, 0.142, 0.9684], ["H", "2i", 0.3715, 0.8311, 0.4892], ["H", "2i", 0.3845, 0.9042, 0.31], ["H", "2i", 0.3573, 0.0868, 0.7837], ["H", "2i", 0.4444, 0.4414, 0.6331], ["H", "2i", 0.4542, 0.7364, 0.2233], ["H", "2i", 0.4636, 0.6618, 0.9565], ["H", "2i", 0.4963, 0.7962, 0.5998], ["O", "2i", 0.0265, 0.9277, 0.2441], ["O", "2i", 0.0738, 0.3141, 0.9114], ["O", "2i", 0.1124, 0.6844, 0.739], ["O", "2i", 0.3645, 0.0216, 0.1558], ["O", "2i", 0.4617, 0.6007, 0.779], ["N", "2i", 0.1773, 0.7465, 0.8858]], "relaxed_in": "r²SCAN+rVV10", "starting_structure": "a measured one from the Crystallography Open Database"}, "ground_state": {"method": "r²SCAN+rVV10", "program": "dft", "energy_above_hull_meV_per_atom": 234, "magnetic_order": "none"}, "notes_on_the_results": {"notes": ["Without the coupling, neither edge is a threefold level that lies clear of the other bands, so no split-off energy is given.", "The remaining notes are on the crystal's structure and ground state.", "Its volume ends 5% smaller than in the measured structure from which it began. The calculation leaves out thermal and zero-point expansion."]}, "run_times": {"this_property": ["r²SCAN single point, 2 runs (64 atoms): 11 s (24 k-points) and 18 s (90 k-points) on 16 vCPUs.", "r²SCAN single point with band energies, 2 runs (64 atoms, 24 k-points): 16 s (bands at 70 k-points) and 48 s (bands at 110 k-points) on 16 vCPUs.", "r²SCAN+SOC single point with band energies (64 atoms, 24 k-points, with a search for the band edges over many further k-points): 47 s on 16 vCPUs (Intel Xeon).", "Together these used 37 vCPU-minutes."]}}